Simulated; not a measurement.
{"formula": "Y3Rh7Zn2", "space_group": "R-3m", "property": "electric field gradients and quadrupole couplings", "method": {"name": "r²SCAN", "program": "dft", "known_error": "In our tests on 74 crystals, 83 quadrupole couplings of various elements lay typically 10% from the measured ones, and within 25% four times in five, though small ones can be far off."}, "notes": ["The gradients are for atoms at rest. Vzz is the tensor's principal value of largest size. A coupling is the size of eQVzz/h, for the isotope's tabulated quadrupole moment Q (Stone, IAEA, INDC(NDS)-0833, 2021). A site's number counts its element's sites in the structure's order."], "caution": "Some of these results are doubtful; see the notes after them.", "values": {"sites": {"Y1": {"Vzz_1e21_V_per_m2": 2.65, "asymmetry": 0.0}, "Y2": {"Vzz_1e21_V_per_m2": -0.07, "asymmetry": 0.0}, "Rh1": {"Vzz_1e21_V_per_m2": -2.42, "asymmetry": 0.0}, "Rh2": {"Vzz_1e21_V_per_m2": -7.04, "asymmetry": 0.38}, "Zn": {"Vzz_1e21_V_per_m2": -7.57, "asymmetry": 0.0, "Vzz_axis": "along c", "isotope": "67Zn", "quadrupole_coupling_size_MHz": 22.3, "highest_NQR_line_MHz": 6.7}}}, "structure": {"cell": {"a": 5.347, "c": 24.724}, "sites": [["Y", "3a", 0, 0, 0], ["Y", "6c", 0, 0, 0.1404], ["Rh", "3b", 0, 0, 0.5], ["Rh", "18h", 0.1648, 0.8352, 0.2509], ["Zn", "6c", 0, 0, 0.3345]], "relaxed_in": "r²SCAN", "starting_structure": "a calculated one from the Alexandria database"}, "ground_state": {"method": "r²SCAN", "program": "dft", "energy_above_hull_meV_per_atom": 10, "magnetic_order": "none"}, "notes_on_the_results": {"notes": ["At Y1, Y2, Rh1 and Rh2, a coarser mesh of k-points may change the gradient by up to a quarter, or by 0.04 × 10²¹ V/m² where it is small."]}, "run_times": {"this_property": ["r²SCAN single point with electric field gradients (12 atoms, 1,323 k-points): 17 s on 16 vCPUs (AMD EPYC).", "r²SCAN single point with electric field gradients (12 atoms, 500 k-points): 22 s on 4 vCPUs (AMD EPYC).", "Together these used 6.0 vCPU-minutes."]}}